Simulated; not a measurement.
{"formula": "IrTlPbH6", "space_group": "P3m1", "property": "relaxed structure and formation energy", "method": {"name": "r²SCAN", "program": "dft", "known_error": "On layered and molecular crystals in our tests, it missed measured formation enthalpies by 0.09 eV per atom on average, and without dispersion forces made volumes 4% too large. Its competing phases and elements may have used any of our builds. Put on one zero, their energies agreed within 0.13 meV per atom in nine of ten, but about one magnetic run in fifty ended in another state."}, "notes": ["The values with spin–orbit coupling rest on a further run, with no atom moved. All the others leave it out. In our tests on four compounds of Pb, formation energies lay 0.12 eV per atom below measured enthalpies on average without the coupling, and 0.03 below with it.", "The hull is built from a list of measured and predicted phases of these elements, in the same method. Most of those were relaxed by a learned potential and then loosely by DFT, which in a few left the potential's cell as it was.", "In our tests the cohesive energies of 22 transition metals missed by 0.4 eV per atom on average, and a compound carries its elements' errors in proportion.", "Without spin–orbit coupling, which lowers free atoms of Tl, Pb, Bi and Po, the cohesive energy is too high.", "The formation energy leaves out zero-point energy, which matters with so much hydrogen.", "A label such as H1 counts that element's sites, in the structure's order.", "The formation energy is relative to fcc Ir, hcp Tl, fcc Pb and H₂ molecules.", "Our list of phases has no other structure of this formula, so none was compared.", "The gap in r²SCAN is typically 20 to 30% too narrow, by our tests.", "With spin–orbit coupling a gap in r²SCAN is usually too narrow, so it needn't be nearer the real one than the gap without."], "structure": {"cell": {"a": 5.007, "c": 5.516}, "sites": [["Ir", "1a", 0, 0, 0], ["Tl", "1b", "1/3", "2/3", 0.3449], ["Pb", "1c", "2/3", "1/3", 0.8129], ["H", "3d", 0.158, 0.842, 0.8305], ["H", "3d", 0.8466, 0.1534, 0.1848]], "relaxed_in": "r²SCAN", "before_relaxation": {"source": "a calculated one from the Alexandria database", "space_group": "P3m1", "cell": {"a": 5.015, "c": 5.331}, "sites": [["Ir", "1a", 0, 0, 0], ["Tl", "1b", "1/3", "2/3", 0.35], ["Pb", "1c", "2/3", "1/3", 0.8063], ["H", "3d", 0.1588, 0.8412, 0.821], ["H", "3d", 0.847, 0.153, 0.196]]}}, "values": {"formation_energy_eV_per_atom": -0.008, "energy_above_hull_meV_per_atom": 0, "cohesive_energy_eV_per_atom": 2.9, "band_gap_eV": 2.41, "gap_is_direct": false, "least_direct_gap_eV": 2.44, "density_g_per_cm3": 8.46, "volume_Å3_per_atom": 13.31, "magnetic_order": "none", "formation_energy_with_spin_orbit_eV_per_atom": 0.033, "band_gap_with_spin_orbit_eV": 2.14, "least_direct_gap_with_spin_orbit_eV": 2.2, "dimensions_of_bonding": 2, "is_polar": true, "nearest_neighbours_Å": {"Ir–H": 1.66, "Pb–H": 2.51, "Tl–H": 2.66}, "neighbours": {"Ir": "6 H (3 at 1.66 and 3 at 1.68 Å) and 3 Pb at 3.07 Å [IrH₆ octahedron]", "Tl": "9 H (6 at 2.66 and 3 at 3.08 Å)", "Pb": "9 H (6 at 2.51 and 3 at 2.58 Å) and 3 Ir at 3.07 Å", "H1": "1 Ir at 1.66 Å, 2 Pb at 2.51 Å and 1 Tl at 3.08 Å", "H2": "1 Ir at 1.68 Å, 1 Pb at 2.58 Å and 2 Tl at 2.66 Å"}, "shortest_distances_of_other_pairs_Å": {"Ir–Tl": 3.46, "Tl–Pb": 3.88}, "lowest_mixture_of_other_formulas": [{"formula": "H2", "share_of_atoms": 0.667}, {"formula": "Tl4Pb5", "space_group": "I4/mmm", "share_of_atoms": 0.2, "formation_energy_eV_per_atom": -0.023, "structure_is_from": "Alexandria"}, {"formula": "Ir", "share_of_atoms": 0.111}, {"formula": "Tl", "share_of_atoms": 0.022}], "energy_above_that_mixture_meV_per_atom": -3}, "notes_on_the_results": {"notes": ["DFT reaches this structure both by itself and after a learned potential has taken the relaxation's first steps. No distortion of lower symmetry was looked for, except any that an order of spins or orbitals brings, so the crystal may be unstable against one.", "Through its 6 H, Ir shares faces with 3 Pb, edges with 3 Tl, and corners with 3 Tl. Through its 9 H, Tl shares edges with 3 Ir and 6 Pb, and corners with 3 Ir and 6 Tl. Through its 9 H, Pb shares faces with 3 Ir, edges with 6 Tl, and corners with 6 Pb.", "The strongest bonds, judged by their lengths, form layers, and the shortest contact between those is Tl–H at 3.08 Å. Between atoms other than H it is Tl–Pb at 3.88 Å.", "No moments survive from a start with parallel spins.", "The band gap is indirect, from a point near k = (0.4, 0, 0.05) to a point near k = (0.38, 0, 0.23). At their nearest, the two edges' k-points lie 0.20 Å⁻¹ apart. The least direct gap lies at a point near k = (0.38, 0, 0.2). Here k is in the reciprocal axes of the conventional cell."]}, "run_times": {"relaxation_and_ground_state": ["The learned potential PET-MAD, first guess at the structure, which DFT may not use (9 atoms): 16 s on 4 vCPUs (AMD EPYC).", "r²SCAN single point, 3 runs (9 atoms): from 10 s (4×4×4 k-mesh) to 18 s (100 k-points, spin-polarised) on 4 vCPUs (Intel Xeon), summing to 39 s.", "r²SCAN relaxation, 3 runs (9 atoms): from 10 s (4×4×4 k-mesh, 6 steps) to 17 s (100 k-points, 10 steps) on 4 vCPUs (Intel Xeon), summing to 39 s.", "r²SCAN relaxation (9 atoms, 448 k-points, 2 steps): 8 s on 16 vCPUs (Intel Xeon).", "r²SCAN single point with band energies, 3 runs (9 atoms, 100 k-points): from 8 s (bands at 33 k-points) to 19 s (bands at 76 k-points) on 4 vCPUs (Intel Xeon), summing to 39 s.", "r²SCAN+SOC single point with band energies (9 atoms, 4×4×4 k-mesh, bands at 13 k-points): 12 s on 4 vCPUs (Intel Xeon).", "r²SCAN+SOC single point with band energies (9 atoms, 4×4×4 k-mesh, with a search for the band edges over many further k-points): 5 s on 16 vCPUs (Intel Xeon).", "Together these used 13 vCPU-minutes."]}}